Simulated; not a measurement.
{"formula": "Sc2NiSi2", "space_group": "C2/m", "property": "orbital make-up of the electronic states", "method": {"name": "r²SCAN, with Löwdin's projections of the states", "program": "our DFT code", "known_error": "In our tests on 61 crystals, our DFT code and VASP agreed within 0.05 eV on a centre and 1 point on a share nine times in ten, but another choice of orbitals often changes a share by 10 to 60% of itself, and typically moves a centre by 0.1 eV, or by 0.3 for an early metal's d and 0.7 for a metal's p."}, "notes": ["Our DFT code projects the states on free atoms' orbitals, made orthogonal by Löwdin's method, and our own script averages over energy, so counts and shares are approximate.", "A shell's centre is the mean energy of the middle 80% of its filled states, over all its element's atoms, and its marks are the means around their 10% and 90% points. Its count includes its share of the bonds, so a formally empty shell has one too.", "Energies are from the Fermi level, and states are counted down to −12 eV, or −17 for Sc 3d and Si 3p. A shell may have gaps between its marks, so its centre is a mean and needn't be a level. Weight in a distant band can pull a mark far out, and the centre too.", "Densities of states are of both spins, and are converged to about 5%, except beside narrow peaks and in dips. Those at the Fermi level are averaged over about 0.1 eV, so beside a steep edge they take in its tail.", "The rest of the states lies in shells that aren't named, such as most elements' outer s, or in no orbital, as between the atoms. Most metals' empty p shells aren't projected on, so their neighbours' counts and shares take in part of that weight.", "The d shell of Sc is wide enough to take in part of the neighbours' states, so its weight in the filled states and at the Fermi level can be too high.", "The remaining notes are on the crystal's structure and ground state.", "r²SCAN can give a metal moments that are too large, or that the real one lacks, and can choose the wrong order."], "values": {"filled_shells": {"Sc 3d": {"electrons_per_atom": 1.9, "centre_eV": -2.03, "lower_mark_eV": -6.1, "upper_mark_eV": -0.3}, "Ni 3d": {"electrons_per_atom": 8.9, "centre_eV": -2.37, "lower_mark_eV": -3.7, "upper_mark_eV": -1.1}, "Si 3p": {"electrons_per_atom": 3.2, "centre_eV": -3.23, "lower_mark_eV": -6.2, "upper_mark_eV": -1.0}}, "states_at_the_fermi_level_per_eV_per_atom": 0.42, "mean_states_per_eV_per_atom_in_ranges_from_the_fermi_level": {"−1.5 to 0 eV": 0.61, "−0.3 to 0 eV": 0.59, "0 to 0.3 eV": 0.42, "0 to 1.5 eV": 0.52}, "shares_at_the_fermi_level_percent": {"Sc 3d": 55, "Ni 3d": 19, "Si 3p": 18, "the rest": 8}, "states_at_the_fermi_level_per_eV_per_atom_of_its_element": {"Sc 3d": 0.57, "Ni 3d": 0.41, "Si 3p": 0.19}}, "structure": {"cell": {"a": 9.726, "b": 3.98, "c": 9.439, "beta": 118.14}, "sites": [["Sc", "4i", 0.0023, 0, 0.3266], ["Sc", "4i", 0.1856, 0, 0.1025], ["Ni", "4i", 0.2749, 0, 0.64], ["Si", "4i", 0.3555, 0, 0.4351], ["Si", "4i", 0.4873, 0, 0.122]], "relaxed_in": "r²SCAN", "starting_structure": "a calculated one from the Alexandria database"}, "ground_state": {"method": "r²SCAN", "program": "our DFT code", "energy_above_hull_meV_per_atom": 3, "magnetic_order": "ferromagnetic"}, "notes_on_the_results": {"notes": ["Within 1.5 eV of the Fermi level the density of states, per eV and atom and averaged over about 0.1 eV, is highest (0.91) at the lower end of that range. Within 1.5 eV of the Fermi level it is lowest (0.39) at +0.10 eV."]}, "run_times": {"this_property": ["Our DFT code, r²SCAN single point with density of states (10 atoms, 10×10×10 k-mesh, 18×18×18 k-mesh for the density of states, spin-polarised): 3.2 min on 16 vCPUs (AMD EPYC)."]}}